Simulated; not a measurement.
{"formula": "C15H15NSe2", "space_group": "P-1", "property": "point defect", "of": {"defect": "C vacancy", "site": ["C", "2i", 0.1851, 0.4888, 0.3989]}, "method": {"name": "DD-RSH-CAM supercell at one k-point, with the atoms held where r²SCAN+rVV10 left them after a search in PBEsol, and corrected for its size", "program": "VASP 6.6.1, with our DFT code for the band gap and the permittivities, and pydefect 0.10.1 for the correction"}, "notes": ["Only the nearest neighbours are listed, so longer bonds may be left out.", "The remaining notes are on the crystal's structure and ground state.", "In a crystal of molecules, the gap in r²SCAN+rVV10 was typically 35 to 45% narrower than by G₀W₀ in our tests."], "caution": "Some of these results are doubtful; see the notes after them.", "structure": {"cell": {"a": 8.255, "b": 8.909, "c": 9.431, "alpha": 100.81, "beta": 90.06, "gamma": 107.46}, "sites": [["C", "2i", 0.0309, 0.3075, 0.1074], ["C", "2i", 0.037, 0.25, 0.683], ["C", "2i", 0.1251, 0.7986, 0.4089], ["C", "2i", 0.1217, 0.14, 0.6998], ["C", "2i", 0.16, 0.2612, 0.1856], ["C", "2i", 0.1851, 0.4888, 0.3989], ["C", "2i", 0.2065, 0.1264, 0.1227], ["C", "2i", 0.2355, 0.349, 0.3225], ["C", "2i", 0.2478, 0.4597, 0.8199], ["C", "2i", 0.2799, 0.1973, 0.7749], ["C", "2i", 0.3037, 0.6325, 0.8963], ["C", "2i", 0.3242, 0.0767, 0.1917], ["C", "2i", 0.3453, 0.3595, 0.835], ["C", "2i", 0.3536, 0.2973, 0.3908], ["C", "2i", 0.398, 0.1625, 0.327], ["H", "2i", 0.0192, 0.2553, -0.0078], ["H", "2i", 0.05, 0.4705, 0.3788], ["H", "2i", 0.0568, 0.4372, 0.125], ["H", "2i", 0.0652, 0.0135, 0.6542], ["H", "2i", 0.1007, 0.7665, 0.5151], ["H", "2i", 0.1502, 0.0595, 0.0168], ["H", "2i", 0.1884, 0.9273, 0.4253], ["H", "2i", 0.2186, 0.5144, 0.5146], ["H", "2i", 0.2734, 0.6415, 1.0102], ["H", "2i", 0.3509, 0.1156, 0.7876], ["H", "2i", 0.3574, 0.9716, 0.1389], ["H", "2i", 0.4093, 0.3623, 0.4975], ["H", "2i", 0.4408, 0.6867, 0.8935], ["H", "2i", 0.469, 0.4074, 0.8931], ["H", "2i", 0.4893, 0.1259, 0.3842], ["N", "2i", 0.0992, 0.4052, 0.7436], ["Se", "2i", 0.1986, 0.7715, 0.8175], ["Se", "2i", 0.2927, 0.6931, 0.331]], "relaxed_in": "r²SCAN+rVV10", "starting_structure": "a measured one from the Crystallography Open Database"}, "values": {"host_band_gap_eV": 5.33, "stable_charges": [2, 0], "transition_levels": [{"charges": "+2/0", "above_valence_band_eV": 1.3, "below_conduction_band_eV": 4.03}]}, "ground_state": {"method": "r²SCAN+rVV10", "program": "our DFT code", "energy_above_hull_meV_per_atom": 176, "magnetic_order": "none"}, "notes_on_the_results": {"notes": ["Charges from +2 to −2 were calculated, in a supercell of 132 atoms whose images lie 10.2 Å apart. There, at one mean-value k-point, away from Γ, VASP relaxed 18 defect structures with PBEsol, and then, with r²SCAN+rVV10, the best at each charge that the defect held. A relaxation stops, often at its first step in the second functional, once it is predicted to gain under 4 meV more in the first or 8 meV in the second, and that gain is counted. One that runs out of steps may have up to 50 meV left. The size correction (after Kumagai and Oba) uses a static permittivity of 2.8 to 3.9 by axis. Of three sites it is on the one that is lowest at a charge of 0, by 0.44 and 0.86 eV in PBEsol. Its other charges were started only there, and on another site its levels may differ. Of the 15 sites that C has, only three were calculated.", "VASP then ran DD-RSH-CAM on five of the defect's structures and on the perfect cell, with the atoms held. Those are the states that were stable in r²SCAN or might become so, and the hybrid hasn't tested any other charge. The valence-band top is the perfect cell's highest level, moved by r²SCAN's step from its k-point to the true top, and the gap of 5.3 eV is DD-RSH-CAM's by our DFT code. DD-RSH-CAM's share of exact exchange falls from 100% at short range to 31% at long range, which is the inverse of the crystal's electronic permittivity, and is half way between at 0.4 Å.", "As the Fermi level rises through the gap, the defect's charge goes from +2 to 0. (+2/0) lies 1.30 eV above the valence-band top and 4.03 eV below the conduction-band bottom. It takes more than one electron at once (negative U), and there the charge +1 lies 1.09 eV higher. No negative state was found to be stable in the gap.", "Counting from the valence-band top, the study from r²SCAN+rVV10's energies, in HSE06's gap of 3.8 eV, has (+2/0) at 0.37 eV. That puts (+2/0) 3.42 eV below HSE06's conduction-band bottom.", "At a charge of 0, one H atom nearby moves 2.1 Å, into the empty site, and then has 1 Se at 1.47 Å, while one other H atom moves 1.2 Å, and 4 atoms have between them formed 1 C–H bond of 1.10 Å and 1 H–Se bond of 1.47 Å. At a charge of +2, one H atom nearby moves 2.5 Å away from the site, and then has 1 N at 1.03 Å, while 2 other H atoms move 1.5 to 2.4 Å, and 6 atoms have between them formed 2 H–N bonds of 1.03 Å and 1 C–Se bond of 1.95 Å.", "At a charge of +2, DD-RSH-CAM leaves a force of 1.3 eV/Å, net of any in the perfect cell, on an atom, so that state might gain up to some tenths of an eV by relaxing."], "on_the_method": {"known_error": "This sort of defect wasn't checked systematically, but donors' levels deeper than 0.1 eV were 0.4 eV from measured ones on average, and anion vacancies' 0.2 eV."}}, "run_times": {"this_property": ["Our DFT code, r²SCAN DFPT permittivity and Born charges with their ground state (66 atoms, 18 k-points, further k-points of its own for the field's response): 94 s on 16 vCPUs (Intel Xeon).", "Our DFT code, RPA@r²SCAN dielectric matrix at one q-point with its ground state (66 atoms, 1 k-point, 2,706 empty bands, 100 eV screening cutoff): 58 s on 16 vCPUs (AMD EPYC).", "Our DFT code, DD-RSH-CAM single point (66 atoms, 18 k-points): 11 min on 32 vCPUs (Intel Xeon).", "Our DFT code, DD-RSH-CAM's screened stand-in single point with band energies (66 atoms, 18 k-points, bands at 5 k-points): 9.5 min on 32 vCPUs (Intel Xeon).", "Our DFT code, r²SCAN single point, 2 runs (66 atoms): 17 s (18 k-points) and 37 s (64 k-points) on 16 vCPUs (Intel Xeon).", "Our DFT code, r²SCAN single point with band energies, 3 runs (66 atoms): from 22 s (18 k-points, bands at 31 k-points) to 30 s (36 k-points, bands at 4 k-points) on 16 vCPUs, summing to 77 s.", "Our DFT code, HSE06 single point with band energies (66 atoms, 18 k-points, bands at 5 k-points): 11 min on 32 vCPUs (Intel Xeon).", "Our DFT code, r²SCAN DFPT Γ-point phonons, permittivity and Born charges with their ground state (66 atoms, 18 k-points, further k-points of its own for the field's response): 5.4 min on 16 vCPUs (Intel Xeon).", "pydefect, finite-size charge corrections, 23 runs: 2 to 4 s each on 4 vCPUs, summing to 59 s.", "Its runs, timed or not, include those on the perfect crystal, and the semilocal search for the defect's structures."]}}